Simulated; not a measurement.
{"formula": "LaNiRhAl2", "space_group": "P4/nmm", "property": "electric field gradients and quadrupole couplings", "method": {"name": "r²SCAN", "program": "our DFT code", "known_error": "In our tests on 74 crystals, 83 quadrupole couplings of various elements lay typically 10% from the measured ones, and within 25% four times in five, though small ones can be far off."}, "notes": ["The gradients are for atoms at rest. Vzz is the tensor's principal value of largest size. A coupling is the size of eQVzz/h, for the isotope's tabulated quadrupole moment Q (Stone, IAEA, INDC(NDS)-0833, 2021). A site's number counts its element's sites in the structure's order.", "The gradient at Ni is less sure than the known error says. In our repeats of gradients over 0.3 × 10²¹ V/m² that passed our other checks, our DFT code's and VASP's sizes differed by over a quarter at 17 of 48 sites of Ni and 12 of 44 of Ir, against 4% of all others."], "caution": "Some of these results are doubtful; see the notes after them.", "structure": {"origin_choice": 2, "cell": {"a": 4.294, "c": 9.845}, "sites": [["La", "2c", 0.25, 0.25, 0.2454], ["Ni", "2c", 0.25, 0.25, 0.6263], ["Rh", "2a", 0.75, 0.25, 0], ["Al", "2b", 0.75, 0.25, 0.5], ["Al", "2c", 0.25, 0.25, 0.8761]], "relaxed_in": "r²SCAN", "starting_structure": "a calculated one from the Open Quantum Materials Database"}, "values": {"sites": {"La": {"Vzz_1e21_V_per_m2": -1.59, "asymmetry": 0.0, "isotope": "139La", "quadrupole_coupling_size_MHz": 7.92, "highest_NQR_line_MHz": 1.7}, "Ni": {"Vzz_1e21_V_per_m2": -1.04, "asymmetry": 0.0, "isotope": "61Ni", "quadrupole_coupling_size_MHz": 4.07, "highest_NQR_line_MHz": 2.04}, "Rh": {"Vzz_1e21_V_per_m2": 11.8, "asymmetry": 0.0}, "Al1": {"Vzz_1e21_V_per_m2": 0.05, "asymmetry": 0.0, "Vzz_axis": "along c", "isotope": "27Al", "quadrupole_coupling_size_MHz": 0.187, "highest_NQR_line_MHz": 0.056}, "Al2": {"Vzz_1e21_V_per_m2": -1.18, "asymmetry": 0.0, "Vzz_axis": "along c (towards a neighbouring Ni)", "isotope": "27Al", "quadrupole_coupling_size_MHz": 4.18, "highest_NQR_line_MHz": 1.25}}}, "ground_state": {"method": "r²SCAN", "program": "our DFT code", "energy_above_hull_meV_per_atom": 48, "magnetic_order": "none"}, "notes_on_the_results": {"notes": ["At Al1, a coarser mesh of k-points changes the gradient by 13%.", "By Löwdin's projections, Al1's p orbital along the axis of Vzz holds 0.78 electrons, and the two across it 0.76 each on average; Al2's p orbital along the axis of Vzz holds 0.81 electrons, and the two across it 0.69 each on average. These counts move charge from anions to cations, so they compare only between sites with like neighbours, and to about 0.03 electron. In our tests an imbalance of under 0.2 electron followed the gradient poorly.", "At La, Ni and Rh, a coarser mesh of k-points may change the gradient by up to a quarter, or by 0.04 × 10²¹ V/m² where it is small."]}, "run_times": {"this_property": ["Our DFT code, r²SCAN single point with electric field gradients (10 atoms, 2,250 k-points): 15 s on 16 vCPUs (AMD EPYC).", "Our DFT code, r²SCAN single point with electric field gradients (10 atoms, 1,024 k-points): 30 s on 4 vCPUs (AMD EPYC).", "Our DFT code, r²SCAN single point (10 atoms, 486 k-points): 25 s on 4 vCPUs (AMD EPYC).", "Together these used 7.7 vCPU-minutes."]}}